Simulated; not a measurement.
{"series": "O on F's site in different crystals", "what_changes": "the host, in order of its band gap", "about": "These values are gathered from the members' own records, and the series may have further members that aren't given here. A pair of members is compared in the methods that have both. The methods disagree on it if two put it in opposite orders, each by more than any stated margin, and it's otherwise too close to tell if one is within that margin. Signs are counted likewise. A percentage is null where the mean size is within the margin. Agreement between methods doesn't show that they're right.", "quantities": [{"quantity": "the donor level, at which it stops being positive, in eV below the conduction-band bottom", "methods_and_checks": ["Each member is one guest atom in a supercell at one k-point, corrected for the cell's size, and usually by a larger cell in r²SCAN, which in narrow gaps has four. With VASP its structures were searched for in PBEsol and relaxed in r²SCAN, with rVV10 where that is named. The hybrids HSE06 and DD-RSH-CAM, in our DFT code, start mainly from those and from each other's, and r²SCAN's levels are set against HSE06's band edges, so the three aren't independent. Spin–orbit coupling is left out. Where an element has several sites, members may be on different ones. A value that isn't settled is left out, and the members' own records have further doubts. On 104 measured levels r²SCAN was 14% of the gap off on average, which passed our mark. It missed on 3d metals on a site and in Ge. On 105 measured levels HSE06 was 13% of the gap off on average, which passed our mark. It missed on 3d metals on a site, on interstitials and in Ge. On 98 measured levels DD-RSH-CAM was 16% of the gap off on average, which passed our mark. It missed on 3d metals on a site, on interstitials, in Ge, on single acceptors, on interstitial hydrogen and on 3d metals. The tests of the method as it's run here weren't blind: the calculation, and our rules for which values count, were refined after results on those cases had been seen, though nothing was fitted to them. In earlier blind tests against measurement, all three passed our mark on hydrogen and missed it on single donors, and r²SCAN passed it on 3d metals and missed it on single acceptors. A level in the gap is never negative, so the tally of signs says nothing here."], "members": [{"member": "CaF2 (Fm-3m)", "note": "It was also given starting structures that our other runs suggested, which other members may have lacked.", "r²SCAN": 7.38, "HSE06": 7.29, "DD-RSH-CAM": 8.32}, {"member": "MgF2 (P4_2/mnm)", "r²SCAN": 8.08, "HSE06": 8.1, "DD-RSH-CAM": 9.27}, {"member": "AlF3 (R-3c)", "r²SCAN": 8.62, "HSE06": 8.72, "DD-RSH-CAM": 10.22}], "agreement": {"margin": 0.05, "all methods": {"on_each_member's_sign": {"agree": 3, "disagree": 0}, "on_each_pair's_order": {"agree": 3, "disagree": 0}}, "HSE06 against r²SCAN": {"on_each_member's_sign": {"agree": 3, "disagree": 0}, "on_each_pair's_order": {"agree": 3, "disagree": 0}, "mean_difference": 0.01, "mean_absolute_difference_as_percent_of_the_mean_size": 0.9, "mean_absolute_difference_in_changes_between_members_as_percent_of_their_mean_size": 15.3}, "DD-RSH-CAM against r²SCAN": {"on_each_member's_sign": {"agree": 3, "disagree": 0}, "on_each_pair's_order": {"agree": 3, "disagree": 0}, "mean_difference": 1.24, "mean_absolute_difference_as_percent_of_the_mean_size": 15.5, "mean_absolute_difference_in_changes_between_members_as_percent_of_their_mean_size": 53.2}}}, {"quantity": "the acceptor level, at which it turns negative, in eV above the valence-band top", "methods_and_checks": ["Each member is one guest atom in a supercell at one k-point, corrected for the cell's size, and usually by a larger cell in r²SCAN, which in narrow gaps has four. With VASP its structures were searched for in PBEsol and relaxed in r²SCAN, with rVV10 where that is named. The hybrids HSE06 and DD-RSH-CAM, in our DFT code, start mainly from those and from each other's, and r²SCAN's levels are set against HSE06's band edges, so the three aren't independent. Spin–orbit coupling is left out. Where an element has several sites, members may be on different ones. A value that isn't settled is left out, and the members' own records have further doubts. On 104 measured levels r²SCAN was 14% of the gap off on average, which passed our mark. It missed on 3d metals on a site and in Ge. On 105 measured levels HSE06 was 13% of the gap off on average, which passed our mark. It missed on 3d metals on a site, on interstitials and in Ge. On 98 measured levels DD-RSH-CAM was 16% of the gap off on average, which passed our mark. It missed on 3d metals on a site, on interstitials, in Ge, on single acceptors, on interstitial hydrogen and on 3d metals. The tests of the method as it's run here weren't blind: the calculation, and our rules for which values count, were refined after results on those cases had been seen, though nothing was fitted to them. In earlier blind tests against measurement, all three passed our mark on hydrogen and missed it on single donors, and r²SCAN passed it on 3d metals and missed it on single acceptors. A level in the gap is never negative, so the tally of signs says nothing here."], "members": [{"member": "CaF2 (Fm-3m)", "note": "It was also given starting structures that our other runs suggested, which other members may have lacked.", "r²SCAN": 4.17, "HSE06": 4.19, "DD-RSH-CAM": 7.48}, {"member": "MgF2 (P4_2/mnm)", "r²SCAN": 5.17, "HSE06": 5.18, "DD-RSH-CAM": 8.96}, {"member": "AlF3 (R-3c)", "r²SCAN": 5.23, "HSE06": 5.18, "DD-RSH-CAM": 8.9}], "agreement": {"margin": 0.05, "all methods": {"on_each_member's_sign": {"agree": 3, "disagree": 0}, "on_each_pair's_order": {"agree": 2, "disagree": 1}}, "HSE06 against r²SCAN": {"on_each_member's_sign": {"agree": 3, "disagree": 0}, "on_each_pair's_order": {"agree": 2, "disagree": 0, "too_close_to_tell": 1}, "mean_difference": -0.00667, "mean_absolute_difference_as_percent_of_the_mean_size": 0.5, "mean_absolute_difference_in_changes_between_members_as_percent_of_their_mean_size": 6.6}, "DD-RSH-CAM against r²SCAN": {"on_each_member's_sign": {"agree": 3, "disagree": 0}, "on_each_pair's_order": {"agree": 2, "disagree": 1}, "mean_difference": 3.59, "mean_absolute_difference_as_percent_of_the_mean_size": 73.9, "mean_absolute_difference_in_changes_between_members_as_percent_of_their_mean_size": 45.3}}}, {"quantity": "formation energy from the elements at 0 K, with the Fermi level in mid-gap, in eV", "methods_and_checks": ["The guest comes from its element at 0 K, and any atom that it replaces returns to its own, so no compound limits their chemical potentials. The Fermi level is in the middle of HSE06's gap, and each method has its own lowest charge there. The elements have r²SCAN's structures and magnetic orders in each method, but for weak moments and moves worth under 0.05 eV, and any change that r²SCAN found in a larger supercell is added in each. Unless it's noted otherwise, the r²SCAN and rev-vdW-DF2 values are VASP's, shifted by our DFT code's difference from it on single points in r²SCAN. The HSE06 value comes from the same code and supercells as its levels, with no dispersion forces. The rev-vdW-DF2 value comes from single points in VASP on r²SCAN's structures and spins, at each charge within 0.5 eV of the lowest in r²SCAN. HSE06's and rev-vdW-DF2's formation energies haven't been checked against measurements."], "members": [{"member": "CaF2 (Fm-3m)", "note": "It was also given starting structures that our other runs suggested, which other members may have lacked.", "r²SCAN": 3.76, "HSE06": 3.85, "rev-vdW-DF2": 3.44}, {"member": "MgF2 (P4_2/mnm)", "r²SCAN": 3.95, "HSE06": 3.96, "rev-vdW-DF2": 4.01}, {"member": "AlF3 (R-3c)", "r²SCAN": 3.76, "HSE06": 3.77, "rev-vdW-DF2": 3.52}], "agreement": {"margin": 0.1, "all methods": {"on_each_member's_sign": {"agree": 3, "disagree": 0}, "on_each_pair's_order": {"agree": 2, "disagree": 0, "too_close_to_tell": 1}}, "HSE06 against r²SCAN": {"on_each_member's_sign": {"agree": 3, "disagree": 0}, "on_each_pair's_order": {"agree": 2, "disagree": 0, "too_close_to_tell": 1}, "mean_difference": 0.0367, "mean_absolute_difference_as_percent_of_the_mean_size": 1.0, "mean_absolute_difference_in_changes_between_members_as_percent_of_their_mean_size": 42.1}, "rev-vdW-DF2 against r²SCAN": {"on_each_member's_sign": {"agree": 3, "disagree": 0}, "on_each_pair's_order": {"agree": 2, "disagree": 0, "too_close_to_tell": 1}, "mean_difference": -0.167, "mean_absolute_difference_as_percent_of_the_mean_size": 5.4, "mean_absolute_difference_in_changes_between_members_as_percent_of_their_mean_size": 200.0}}}]}